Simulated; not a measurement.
{"formula": "Mg2GaSbO6", "space_group": "R3", "property": "spin–orbit splittings at the band edges", "method": {"name": "r²SCAN with spin–orbit coupling", "program": "dft", "known_error": "In our tests on 11 semiconductors with no atom heavier than tellurium, r²SCAN's split-off energies were typically 5% under the measured ones (in Carrier and Wei, arXiv:cond-mat/0403409), while its gaps are usually too narrow, and its spin splittings have had only one test against measurement (Sakano et al., arXiv:1205.3005)."}, "notes": ["The bands, and so the gap, were made self-consistent with spin–orbit coupling, with no atom moved.", "Coordinates of k are in the reciprocal axes of the conventional cell.", "The remaining notes are on the crystal's structure and ground state.", "The gap in r²SCAN is typically 20 to 30% too narrow, by our tests."], "values": {"r²SCAN_gap_without_the_coupling_eV": 3.44, "r²SCAN_gap_with_the_coupling_eV": 3.44, "valence_top_at": "near k = (0.16, 0.15, 0.02)", "conduction_bottom_at": "Γ", "valence_spin_splitting_meV": 5, "conduction_spin_splitting_meV": 0, "conduction_spin_splitting_coefficient_α_eV_Å": "under 0.05"}, "structure": {"cell": {"a": 5.124, "c": 13.675}, "sites": [["Mg", "3a", 0, 0, 0], ["Mg", "3a", 0, 0, 0.497], ["Ga", "3a", 0, 0, 0.2114], ["Sb", "3a", 0, 0, 0.7055], ["O", "9b", 0.0425, 0.6858, 0.2749], ["O", "9b", 0.0426, 0.3545, 0.7745]], "relaxed_in": "r²SCAN", "starting_structure": "a calculated one, made by putting other elements into a structure from the Materials Project or the Crystallography Open Database and relaxing it with the learned potential PET-OMat"}, "ground_state": {"method": "r²SCAN", "program": "dft", "energy_above_hull_meV_per_atom": 28, "magnetic_order": "none"}, "notes_on_the_results": {"notes": ["Without the coupling, neither edge is a threefold level that lies clear of the other bands, so no split-off energy is given.", "Spins at the valence edge: the band's two branches lie 5.1 meV apart. The edge is a valley away from the k-points at which time reversal makes them meet, so it has no linear coefficient.", "Spins at the conduction edge: the band's two branches lie within 1 meV of each other. Near Γ they have no splitting that is linear in k, or one with a coefficient under 0.05 eV Å."]}, "run_times": {"this_property": ["r²SCAN+SOC single point with band energies (10 atoms, 98 k-points, with a search for the band edges over many further k-points): 18 s on 16 vCPUs (AMD EPYC)."]}}